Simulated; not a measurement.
{"formula": "YBiTe3", "space_group": "R3m", "property": "large polarons", "method": {"name": "r²SCAN+rVV10, by Fröhlich's model and Feynman's solution of it, from the band masses, the Born charges and the vibrations at Γ, with the response to a field in r²SCAN", "program": "dft", "known_error": "In our tests on six simple semiconductors and halides, the electrons' coupling lay within 20% of the value that follows from measurements in five (listed by Devreese, arXiv:cond-mat/0004497) and was half of it in CuCl (whose measured phonon we took from memory), and holes, edges of d or f bands and compounds of Pb, Bi or Po weren't tested."}, "notes": ["Spin–orbit coupling is left out. Where an edge is made of the levels of Bi or Te, other than s levels, it can change that carrier's mass severalfold, and the other values change with the mass.", "Masses are in electron masses, at the polar phonons' energy from each band edge, and α is the Fröhlich coupling. The model leaves out short-range forces, which can trap a carrier whatever its α.", "Here k is in the reciprocal vectors of the cell that is given.", "The remaining notes are on the crystal's structure and ground state.", "The ground state's two gaps alone don't show whether spin–orbit coupling has inverted the bands.", "Without spin–orbit coupling, the gap in r²SCAN+rVV10 of a compound of Pb, Bi or Po can be far wider than the real one, as it is in PbTe and Bi₂Te₃.", "With spin–orbit coupling a gap in r²SCAN+rVV10 is usually too narrow, unless the bands are inverted, so it needn't be nearer the real one than the gap without."], "caution": "Some of these results are doubtful; see the notes after them.", "values": {"electron_frohlich_coupling": 1.5, "electron_polaron_binding_meV": 22, "electron_polaron_mass_m_e": 1.3, "hole_frohlich_coupling": 1.14, "hole_polaron_binding_meV": 16, "hole_polaron_mass_m_e": 0.8, "mean_longitudinal_polar_phonon_meV": 14}, "structure": {"cell": {"a": 4.367, "c": 31.336}, "sites": [["Y", "3a", 0, 0, 0], ["Bi", "3a", 0, 0, 0.2024], ["Te", "3a", 0, 0, 0.385], ["Te", "3a", 0, 0, 0.6053], ["Te", "3a", 0, 0, 0.8155]], "relaxed_in": "r²SCAN+rVV10", "starting_structure": "a calculated one from the Materials Project"}, "ground_state": {"method": "r²SCAN+rVV10", "program": "dft", "energy_above_hull_meV_per_atom": 26, "magnetic_order": "none"}, "notes_on_the_results": {"notes": ["ε∞ is 13.21 and ε₀ is 30.7, and 1/ε∞ − 1/ε₀, as a mean over directions, is 0.0416. The longitudinal polar modes that screen most lie between 6 and 23 meV. One mean stands for them only roughly.", "Electrons, at a point near k = (0.03, 0.01, 1.44): the conductivity mass is 0.96, and α uses ⟨√m⟩² = 1.3. Summed over the polar modes, α is 1.50, and with a mean phonon of 14 meV the length √(ħ/2mω) is 14.6 Å. The polaron is bound by 21.8 meV, and its mass is 1.3. By direction and band, the masses run from about 0.57 to 2.0 or more, so one mass stands for them only roughly. Another valley at the zone-boundary point k = (0, 0.5, 1), 0.11 eV further from the gap, is left out.", "Holes, at the zone-boundary point k = (0, 0, 1.5): the conductivity mass is 0.64, and α uses ⟨√m⟩² = 0.72. Summed over the polar modes, α is 1.14, and with a mean phonon of 14 meV the length √(ħ/2mω) is 19.2 Å. The polaron is bound by 16.5 meV, and its mass is 0.80. With the band's anisotropy, the coupling adds to the polaron's mass, to first order, as α = 1.26 would in a round band. By direction and band, the masses run from about 0.32 to 1.1 or more, so one mass stands for them only roughly.", "Each band within 0.12 eV of an edge is calculated out to 0.4 Å⁻¹ from it, and interpolated smoothly between the calculated directions. The conductivity mass is from the carriers' mean squared speed in those bands, by Boltzmann's weights. Their kT is set to two fifths of the phonons' energy, so that a parabolic band's current would be carried at that energy.", "For the coupling and the range of masses, a band is taken as a parabola in each direction, which understates α and the polaron's mass where it flattens further out. Where it doesn't reach the phonons' energy, the parabola is fitted where it comes nearest to that, and is rough. In the coupling, a split-off band counts by its Boltzmann factor at 300 K, or is left out if it's over 0.04 eV away and flat in some direction. A polaron's mass is the conductivity mass times the factor that Feynman's whole solution gives for the ellipsoid that best fits its band.", "With so narrow a calculated gap, ε∞ and a light band's mass can be far off, and the polarons' values with them.", "Spin–orbit coupling more than halves the gap in r²SCAN+rVV10, so these values, which leave it out, may be far off."]}, "run_times": {"this_property": ["r²SCAN+rVV10 finite-difference Γ-point phonons with their ground state (5 atoms, 144 k-points): 69 s on 4 vCPUs (Intel Xeon Platinum 8488C).", "r²SCAN DFPT permittivity and Born charges with their ground state (5 atoms, 144 k-points, further k-points of its own for the field's response): 56 s on 4 vCPUs (AMD EPYC).", "r²SCAN+rVV10 single point with band energies (5 atoms, 64 k-points, bands at 393 k-points): 18 s on 16 vCPUs (AMD EPYC).", "r²SCAN+rVV10 single point with band energies, 5 runs (5 atoms, 64 k-points): from 8 s (bands at 1 k-point) to 21 s (bands at 56 k-points) on 4 vCPUs, summing to 58 s.", "Together these used 17 vCPU-minutes."]}}